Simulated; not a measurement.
{"formula": "ZnAlMoO4", "space_group": "Cmcm", "property": "band gap and magnetic moments under pressure", "method": {"name": "r²SCAN+U (U = 2.7 eV on Mo), from cells of slightly less and more volume with the shape and atoms relaxed, at 0 K", "program": "dft", "known_error": "In our tests of r²SCAN on nine mostly stiff crystals without moments, the gap's dE/d ln V was on average 1.0 eV from the measured one and its dE/dP 7 meV per GPa, though a soft crystal's error per GPa can be many times that, and those tests say nothing of a magnet's slopes."}, "notes": ["The remaining notes are on the crystal's structure and ground state.", "The gap in r²SCAN+U may be too narrow, but a U on Mo or W can also open a gap in a crystal that is really a metal.", "r²SCAN+U can choose the wrong magnetic order, or give one to a crystal that really has none."], "caution": "The crystal's structure or ground state is in some doubt; see the notes after the results.", "structure": {"cell": {"a": 5.748, "b": 8.866, "c": 6.188}, "sites": [["Zn", "4c", 0, 0.3367, 0.25], ["Al", "4c", 0, 0.6504, 0.25], ["Mo", "4a", 0, 0, 0], ["O", "8f", 0, 0.2375, 0.5207], ["O", "8g", 0.235, 0.5151, 0.25]], "relaxed_in": "r²SCAN+U (U = 2.7 eV on Mo)", "starting_structure": "a calculated one from the Alexandria database"}, "values": {"gap_slope_with_pressure_meV_per_GPa": 8.2, "gap_slope_with_log_volume_eV": -1.52, "least_direct_gap_slope_with_log_volume_eV": -1.26, "log_moment_slope_with_log_volume": 0.22, "hydrostatic_bulk_modulus_GPa": 185}, "ground_state": {"method": "r²SCAN+U", "program": "dft", "energy_above_hull_meV_per_atom": 88, "band_gap_eV": 2.38, "magnetic_order": "antiferromagnetic"}, "notes_on_the_results": {"notes": ["With 2% less and more volume (steps of 0.02 in ln V), and the shape and atoms relaxed, in the same magnetic order, the pressure changes by +3.87 and −3.55 GPa, which is a bulk modulus of 185 GPa. Each 1% of volume changes a by 0.45%, b by 0.24% and c by 0.31%.", "The r²SCAN+U gap changes by +30 meV when squeezed and by −31 meV when stretched, so dE/d ln V is −1.52 eV and dE/dP is 8.2 meV per GPa.", "The least direct gap changes by +25 meV when squeezed and by −26 meV when stretched, so its dE/d ln V is −1.26 eV and its dE/dP is 6.8 meV per GPa.", "The integral of the spin density's size, which is 0.42 μB per atom, changes by −0.45% when squeezed and by +0.45% when stretched, so d ln m/d ln V is 0.22.", "The remaining notes are on the crystal's structure and ground state.", "A U works against bonds between atoms of Mo or W, and favours moments in their place. In this crystal, atoms of Mo or W have moments, and their polyhedra share edges or faces. Not all such neighbours really bond. But if these do, their moments, their couplings and the gap may be false, and a form with shorter bonds may be more stable. An oxide may also seem much more stable than it is: of 36 with such moments, the U lowered the energy above the hull in 28, and by over 100 meV per atom in 11."]}, "run_times": {"this_property": ["r²SCAN+U relaxation in a fixed cell, 7 runs (28 atoms, 120 k-points, spin-polarised): from 25 s (2 steps) to 36 s (4 steps) on 16 vCPUs, summing to 3.7 min.", "r²SCAN+U single point with band energies, 3 runs (28 atoms, 120 k-points, bands at 81 k-points, spin-polarised): 29 to 32 s each on 16 vCPUs, summing to 91 s.", "Together these used 84 vCPU-minutes."]}}